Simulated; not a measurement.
{"formula": "KHo(CO3)2", "space_group": "C2/c", "property": "effective masses", "method": {"name": "r²SCAN without spin–orbit coupling or phonons, as the bare bands' conductivity masses, averaged over each edge's carriers at 300 K", "program": "Our DFT code and BoltzTraP2 26.3.1"}, "notes": ["A carrier's mass is the harmonic mean over directions.", "The distance to the next band is the least at one k-point, among the states within 0.1 eV of the edge.", "Real 4f levels, which are left out, can lie within the gap, and then take the place of a band edge.", "Coordinates of k are in the reciprocal axes of the conventional cell.", "The remaining notes are on the crystal's structure and ground state.", "Ho is calculated as trivalent, with its 4f electrons held in the core, so their moment and levels are left out. Its PAW file is pslibrary's, regenerated with an added f projector that was set by agreement with VASP.", "The gap in r²SCAN is usually too narrow, but the 4f levels that are left out, above all Pr's and Tb's, can really lie inside a wide gap, and make the real one narrower still."], "caution": "Some of these results are doubtful; see the notes after them.", "values": {"electron_mass_mₑ": 1.3, "electron_masses_by_direction_mₑ": {"at 4° from the normal to the bc plane": 0.98, "along b": 1.0, "at 4° from c": 2.6}, "electron_density_of_states_mass_mₑ": 1.3, "effective_density_of_conduction_states_at_300_K_per_cm3": 3.9e+19, "conduction_bottom_at": "zone-boundary point k = (0, 1, 0)", "distance_to_the_next_conduction_band_eV": 0.28, "hole_mass_mₑ": 3.3, "hole_masses_by_direction_mₑ": {"at 12° from [101]": 2.1, "along b": 2.7, "along [10−1]": 14}, "hole_density_of_states_mass_mₑ": 4.4, "effective_density_of_valence_states_at_300_K_per_cm3": 2.3e+20, "valence_top_at": "zone-boundary point k = (0, 1, 0)", "distance_to_the_next_valence_band_eV": 0.39}, "structure": {"cell": {"a": 8.352, "b": 9.504, "c": 6.882, "beta": 110.04}, "sites": [["K", "4e", 0, 0.1221, 0.25], ["Ho", "4e", 0, 0.5928, 0.25], ["C", "8f", 0.2304, 0.3747, 0.2533], ["O", "8f", 0.0835, 0.3824, 0.1033], ["O", "8f", 0.1742, 0.2315, 0.7264], ["O", "8f", 0.2329, 0.0221, 0.6193]], "relaxed_in": "r²SCAN", "starting_structure": "a calculated one from the Materials Project"}, "ground_state": {"method": "r²SCAN", "program": "our DFT code", "energy_above_hull_meV_per_atom": 0, "magnetic_order_without_4f_moments": "none"}, "notes_on_the_results": {"on_the_method": {"known_error": "We have no test on bands as narrow as its holes', whose masses depend strongly on the functional, and whose real carriers often hop as small polarons."}}, "run_times": {"this_property": ["Our DFT code, r²SCAN single point with band energies, 5 runs (20 atoms, 45 k-points): from 10 s (bands at 63 k-points) to 29 s (bands at 320 k-points) on 16 vCPUs (AMD EPYC), summing to 92 s.", "BoltzTraP2, band interpolation and Boltzmann transport (20 atoms, 5 bands, 538 irreducible k-points): 5 s on 4 vCPUs (AMD EPYC).", "Together these used 25 vCPU-minutes."]}}